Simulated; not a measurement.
{"formula": "TiO2", "space_group": "P4_2/mnm", "property": "relaxed structure and formation energy", "method": {"name": "r²SCAN", "program": "dft", "known_error": "On oxides and halides in our tests, it missed measured formation enthalpies by 0.07 eV per atom and volumes by 1% on average. Its competing phases and elements may have used one too. Put on one zero, their energies agreed within 0.13 meV per atom in nine of ten, but about one magnetic run in fifty ended in another state."}, "notes": ["A learned potential took the relaxation's first steps, and DFT finished it. No distortion of lower symmetry was looked for, except any that an order of spins or orbitals brings, so the crystal may be unstable against one.", "The hull is built from a list of measured and predicted phases of these elements, in the same method. Most of those were relaxed by a learned potential and then loosely by DFT, which in a few left the potential's cell as it was.", "In our tests the cohesive energies of 22 transition metals missed by 0.4 eV per atom on average, and a compound carries its elements' errors in proportion.", "The formation energy is relative to ω-Ti (lower in r²SCAN than its usual form) and O₂ molecules.", "A real form can lie above another if it is made at high pressure or temperature. DFT can also misrank two forms, as r²SCAN puts rutile above anatase, and hcp Co above bcc.", "The gap in r²SCAN is typically 20 to 30% too narrow, by our tests."], "values": {"formation_energy_eV_per_atom": -3.312, "energy_above_hull_meV_per_atom": 14, "cohesive_energy_eV_per_atom": 6.77, "band_gap_eV": 2.22, "gap_is_direct": true, "least_direct_gap_eV": 2.22, "density_g_per_cm3": 4.25, "volume_Å3_per_atom": 10.4, "magnetic_order": "none", "dimensions_of_bonding": 3, "is_polar": false, "nearest_neighbours_Å": {"Ti–O": 1.95}, "neighbours": {"Ti": "6 O (4 at 1.95 and 2 at 1.98 Å) [TiO₆ octahedron, angles 81 to 99°]", "O": "3 Ti (2 at 1.95 and 1 at 1.98 Å)"}, "shortest_distances_of_other_pairs_Å": {"Ti–Ti": 2.95}, "lowest_mixture_of_other_formulas": [{"formula": "Ti9O17", "space_group": "P-1", "share_of_atoms": 0.963, "formation_energy_eV_per_atom": -3.296, "structure_is_from": "the Materials Project"}, {"formula": "O2", "space_group": "C2/m", "share_of_atoms": 0.037, "formation_energy_eV_per_atom": -0.028, "structure_is_from": "the Materials Project"}], "energy_above_that_mixture_meV_per_atom": -137}, "measured": ["Measured at 300 K: a = 4.592 Å and c = 2.957 Å (Swope et al., American Mineralogist 80, 448, 1995; COD 9001681). The relaxed volume is 0.1% larger. In the measured cell, the relaxed fractional coordinates put every atom within 0.01 Å of its measured place.", "The measured enthalpy of formation is −3.261 eV per atom, at room temperature, taken here to be of the form with space group P4_2/mnm (quoted by Friedrich et al., arXiv:1811.08952, 2018).", "The measured band gap is 3.03 eV, at an unstated temperature, taken here to be of the form with space group P4_2/mnm (quoted by Kolesov et al., arXiv:1612.05679, 2016).", "The measured binding energy of the exciton is 0.004 eV, by wavelength-modulated optical absorption, on a single crystal (Pascual et al., Physical Review B, 1978).", "The measured bulk modulus is 213 GPa, a Voigt–Reuss–Hill average, from the elastic constants (quoted by Malica and Dal Corso, arXiv:2109.13551, 2021).", "The measured isotropic shear modulus is 111.6 GPa, a Voigt–Reuss–Hill average, from the elastic constants (quoted by Malica and Dal Corso, arXiv:2109.13551, 2021).", "The measured isotropic Young's modulus is 285.1 GPa, a Voigt–Reuss–Hill average, from the elastic constants (quoted by Malica and Dal Corso, arXiv:2109.13551, 2021).", "The measured isotropic Poisson's ratio is 0.276, a Voigt–Reuss–Hill average, from the elastic constants (quoted by Malica and Dal Corso, arXiv:2109.13551, 2021).", "The measured hardness is 9.81 GPa, a mean Vickers hardness, under 0.98 N, by microindentation, on polished sections of the mineral (Young, thesis, 1961).", "The measured longitudinal speed of sound is 9.26 km/s, from the elastic constants, on a single crystal (quoted by Kieffer, Reviews of Geophysics and Space Physics, 1979).", "The measured transverse speed of sound is 5.14 km/s, from the elastic constants, on a single crystal (quoted by Kieffer, Reviews of Geophysics and Space Physics, 1979).", "The measured Debye temperature is 781 K, from the speeds of sound, on a single crystal (assessed by Kieffer, Reviews of Geophysics and Space Physics, 1979).", "The measured melting point is 2146 K, melted in oxygen (quoted by Hlavac, Pure and Applied Chemistry, 1982).", "The measured heat capacity is 18.33 J/(K·mol of atoms), at 298.15 K (quoted by the CRC Handbook of Chemistry and Physics, 2000).", "The measured standard entropy is 16.74 J/(K·mol of atoms), at standard temperature, from the measured heat capacity (Yong et al., Physics of the Earth and Planetary Interiors, 2014).", "The measured linear thermal expansion is 7.9 × 10⁻⁶/K, at room temperature (quoted by Schick et al., arXiv:1701.03966, 2017).", "The measured linear thermal expansion is 9.37 × 10⁻⁶/K, along c, at 298 K, by synchrotron x-ray diffraction, on a powder (Hummer et al., 2007).", "The measured linear thermal expansion is 7 × 10⁻⁶/K, in the basal plane, at 298 K, by synchrotron x-ray diffraction, on a powder (Hummer et al., 2007).", "The measured thermal conductivity of the lattice is 9.3 W/(m K), along c, at room temperature, by time-domain thermoreflectance, on a single crystal (Jiang et al., arXiv:1704.02358, 2017).", "The measured highest Raman-active phonon that isn't an LO mode is 826 cm⁻¹, at room temperature, by Raman scattering, on a single crystal (Porto et al., Physical Review, 1967).", "The measured static permittivity is 251, along c, at 4 K, from capacitance measurements, on a single crystal (quoted by Bonkerud et al., Scientific Reports, 2021).", "The measured static permittivity is 114.9, in the basal plane, at 4 K, from capacitance measurements, on a single crystal (quoted by Bonkerud et al., Scientific Reports, 2021).", "The measured refractive index is 2.67, for light of 2,000 nm polarised along c, by minimum deviation in a prism, on a single crystal (Bond, Journal of Applied Physics, 1965).", "The measured refractive index is 2.424, for light of 2,000 nm polarised in the basal plane, by minimum deviation in a prism, on a single crystal (Bond, Journal of Applied Physics, 1965).", "The measured ionisation energy is 8.2 eV, on the (110) face, by ultraviolet photoelectron spectroscopy (assessed by Kang and Hybertsen, arXiv:1006.4085, 2010).", "The measured quadrupole coupling of its Ti atoms is 13.8 MHz, for ⁴⁹Ti, at room temperature, by nuclear magnetic resonance, on a powder (Bastow, Zeitschrift für Naturforschung A, 2000).", "The measured asymmetry of the field gradient of its Ti atoms is 0.19, at room temperature, by nuclear magnetic resonance, on a powder (Bastow, Zeitschrift für Naturforschung A, 2000).", "The measured binding energy of the core level of its Ti atoms is 456.11 eV, for the 2p3/2 line, counted from the valence band's top, by x-ray photoemission, on nanowires (Ghobadi et al., Scientific Reports, 2018).", "The measured elastic constants are C₁₁ = 268 GPa, C₁₂ = 175 GPa, C₁₃ = 147 GPa, C₃₃ = 484 GPa, C₄₄ = 123.8 GPa and C₆₆ = 190.2 GPa, at room temperature, on a single crystal (quoted by Yousefpour and Bhattacharya, arXiv:2612.09144, 2026).", "A measured enthalpy of formation is usually for about 298 K, and from the elements in their standard states. It includes zero-point motion and the heat that the compound and its elements take up from 0 K, which a calculated formation energy leaves out.", "A measured gap includes the effects of vibrations and of spin–orbit coupling, which usually narrow it, and an optical one is lower again by the exciton's binding. Where the gap is indirect, a value that isn't said to be direct or indirect may be the lowest direct gap.", "Measured: band gap 3.05 eV (rutile, crystalline).", "Measured: band gap 3.0 eV (rutile, bulk).", "Measured: band gap 3.0 eV (rutile, direct).", "Measured: cohesive energy 6.6 eV per atom (rutile).", "Measured: cohesive energy 6.5805 eV per atom (rutile, 0 K).", "Measured: density 4.17 g/cm³ (rutile, given as specific gravity).", "Measured: density 4.3 g/cm³ (rutile).", "Measured: density 4.24 g/cm³ (rutile, specific gravity of mineral).", "Measured: formation enthalpy -945 kJ/mol, or -3.26 eV/atom (rutile, 298 K).", "Measured: formation enthalpy -945 kJ/mol (rutile, 298 K).", "Measured: formation enthalpy -3.26 eV/atom (rutile, 298 K).", "Measured: smallest direct gap 3.2 eV (rutile).", "Measured: volume 10.41 Å³/atom (diffraction).", "Measured: volume 10.40 Å³/atom (diffraction).", "Measured: volume 10.39 Å³/atom (diffraction)."], "structure": {"cell": {"a": 4.597, "c": 2.954}, "sites": [["Ti", "2a", 0, 0, 0], ["O", "4f", 0.3046, 0.3046, 0]], "relaxed_in": "r²SCAN", "before_relaxation": {"source": "a measured one from the Crystallography Open Database", "space_group": "P4_2/mnm", "cell": {"a": 4.592, "c": 2.957}, "sites": [["Ti", "2a", 0, 0, 0], ["O", "4f", 0.305, 0.305, 0]]}}, "notes_on_the_results": {"notes": ["Through its 6 O, Ti shares edges with 2 Ti, and corners with 8 Ti (Ti–O–Ti 131°).", "The crystal lies 14 meV per atom above another structure of this formula, a measured one (COD 7206075) in space group I4_1/amd. That structure has a formation energy of −3.326 eV per atom and 11.4 Å³ per atom, and is listed with 6 atoms in its primitive cell. On its own mesh of k-points, that structure's gap is 2.5 eV in r²SCAN.", "The relaxed crystal is itself among the listed phases, one from the Materials Project, and the Materials Project or the COD lists a sample in its space group.", "This formula's usual form at room temperature is the crystal's own structure, though that isn't the lowest in this calculation.", "No moments survive from a start with parallel spins.", "The band gap is direct, at Γ."]}, "run_times": {"relaxation_and_ground_state": ["r²SCAN single point, 2 runs (6 atoms): 4 s (576 k-points) and 7 s (144 k-points, spin-polarised) on 4 vCPUs (Intel Xeon).", "r²SCAN relaxation (6 atoms, 144 k-points, 5 steps): 9 s on 4 vCPUs (Intel Xeon).", "r²SCAN single point with band energies, 2 runs (6 atoms, 144 k-points): 6 s (bands at 13 k-points) and 8 s (bands at 106 k-points) on 4 vCPUs (Intel Xeon).", "Together these used 2.3 vCPU-minutes."]}}